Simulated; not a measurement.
{"formula": "HfIr2Al3", "space_group": "Pmc2_1", "property": "orbital make-up of the electronic states", "method": {"name": "r²SCAN, with Löwdin's projections of the states", "program": "our DFT code", "known_error": "In our tests on 61 crystals, our DFT code and VASP agreed within 0.05 eV on a centre and 1 point on a share nine times in ten, but another choice of orbitals often changes a share by 10 to 60% of itself, and typically moves a centre by 0.1 eV, or by 0.3 for an early metal's d and 0.7 for a metal's p."}, "notes": ["Our DFT code projects the states on free atoms' orbitals, made orthogonal by Löwdin's method, and our own script averages over energy, so counts and shares are approximate.", "A shell's centre is the mean energy of the middle 80% of its filled states, over all its element's atoms, and its marks are the means around their 10% and 90% points. Its count includes its share of the bonds, so a formally empty shell has one too.", "Energies are from the Fermi level, and states are counted down to −12 eV, or −17 for Hf 5d and Al 3p. A shell may have gaps between its marks, so its centre is a mean and needn't be a level. Weight in a distant band can pull a mark far out, and the centre too.", "Densities of states are of both spins, and are converged to about 5%, except beside narrow peaks and in dips. Those at the Fermi level are averaged over about 0.1 eV, so beside a steep edge they take in its tail.", "The rest of the states lies in shells that aren't named, such as most elements' outer s, or in no orbital, as between the atoms. Most metals' empty p shells aren't projected on, so their neighbours' counts and shares take in part of that weight.", "These states are calculated without spin–orbit coupling, which would split Hf 5d and Ir 5d."], "values": {"filled_shells": {"Hf 5d": {"electrons_per_atom": 3.0, "centre_eV": -3.12, "lower_mark_eV": -6.1, "upper_mark_eV": -0.5}, "Ir 5d": {"electrons_per_atom": 8.1, "centre_eV": -3.51, "lower_mark_eV": -5.5, "upper_mark_eV": -1.8}, "Al 3p": {"electrons_per_atom": 2.2, "centre_eV": -4.2, "lower_mark_eV": -8.2, "upper_mark_eV": -0.8}}, "states_at_the_fermi_level_per_eV_per_atom": 0.32, "mean_states_per_eV_per_atom_in_ranges_from_the_fermi_level": {"−1.5 to 0 eV": 0.41, "−0.3 to 0 eV": 0.37, "0 to 0.3 eV": 0.27, "0 to 1.5 eV": 0.38}, "shares_at_the_fermi_level_percent": {"Al 3p": 37, "Hf 5d": 26, "Ir 5d": 25, "the rest": 12}, "states_at_the_fermi_level_per_eV_per_atom_of_its_element": {"Hf 5d": 0.51, "Ir 5d": 0.24, "Al 3p": 0.24}}, "structure": {"cell": {"a": 3.046, "b": 8.446, "c": 7.307}, "sites": [["Hf", "2a", 0, 0.0984, 0], ["Ir", "2a", 0, 0.3831, 0.1997], ["Ir", "2b", 0.5, 0.1257, 0.6917], ["Al", "2a", 0, 0.3407, 0.5685], ["Al", "2b", 0.5, 0.1674, 0.3353], ["Al", "2b", 0.5, 0.4057, 0.8888]], "relaxed_in": "r²SCAN", "starting_structure": "a calculated one from the Alexandria database"}, "ground_state": {"method": "r²SCAN", "program": "our DFT code", "energy_above_hull_meV_per_atom": 109, "magnetic_order": "none"}, "notes_on_the_results": {"notes": ["Within 1.5 eV of the Fermi level the density of states, per eV and atom and averaged over about 0.1 eV, is highest (0.66) at +1.00 eV. It stays above half of that from +0.78 to +1.48 eV. Within 1.5 eV of the Fermi level it is lowest (0.25) at +0.25 eV."]}, "run_times": {"this_property": ["Our DFT code, r²SCAN single point with density of states (12 atoms, 300 k-points, 1,584-point k-mesh for the density of states): 67 s on 16 vCPUs (Intel Xeon)."]}}